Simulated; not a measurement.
{"series": "Cu(C2H5)* + H* → Cu* + C2H6*, on the clean faces of conductors", "what_changes": "the face", "about": "These values are gathered from the members' own records, and the series may have further members that aren't given here. A pair of members is compared in the methods that have both. The methods disagree on it if two put it in opposite orders, each by more than any stated margin, and it's otherwise too close to tell if one is within that margin. Signs are counted likewise. A percentage is null where the mean size is within the margin. Agreement between methods doesn't show that they're right.", "quantities": [{"quantity": "the reaction's energy, in eV", "methods_and_checks": ["Plane-wave PAW DFT. rev-vdW-DF2 made the structures and vibrations, from starts that learned potentials proposed, and r²SCAN+rVV10, optB88-vdW and RPBE are single points on those structures. optB88-vdW is close kin to rev-vdW-DF2, so their agreement shows little, and RPBE has no dispersion, so it binds large fragments too weakly. A star marks what is adsorbed. Each fragment is alone in its cell on a clean face, where a film that grows is crowded and rough. Energies are electronic, with no zero-point energy unless they say so. Against 9 binding energies of H, O and small molecules on Ru, Rh and Ir, derived from measurements, the mean absolute error was 0.33 eV (29% of the mean size) in rev-vdW-DF2, 0.49 (43%) in r²SCAN+rVV10, 0.33 (29%) in optB88-vdW and 0.29 (25%) in RPBE. In rev-vdW-DF2, all of them were too strong. RPBE's error is mostly that of NH₃ and two alkanes, which it binds too weakly or not at all. In rev-vdW-DF2, 7 differences between them of over 0.2 eV (0.61 on average) were 25% off, and 100% had the right sign. So rev-vdW-DF2 missed our pass mark (0.2 eV and 25%, with differences under 50% off and 85% right in sign). Trends between faces are barely tested. No measured case had a halogen, a precursor or a large ligand, or was on Mo or a compound. In all 26 whole reactions that were checked against tabulated enthalpies (of metal halides, carbonyls and RuO₄), all four methods put the way from the gaseous precursor to the film too far uphill, by a mean 1.6 to 1.9 eV a molecule (47% to 57% of the mean size). Their spread doesn't show this error, and how it's shared among the steps is unknown."], "members": [{"member": "Cu(111)", "rev-vdW-DF2": -0.58, "r²SCAN+rVV10": -0.42, "optB88-vdW": -0.64, "RPBE": -0.69}, {"member": "η₂-CuAl(001)", "rev-vdW-DF2": 0.11, "r²SCAN+rVV10": 0.28, "optB88-vdW": 0.12, "RPBE": -0.15}, {"member": "θ-CuAl₂(001)", "note": "Cu* moves distant atoms of the slab by up to 0.63 Å, so its energy may include a change of the face itself.", "rev-vdW-DF2": -0.4, "r²SCAN+rVV10": -0.56, "optB88-vdW": -0.4, "RPBE": -0.43}, {"member": "θ-CuAl₂(101)", "rev-vdW-DF2": -0.45, "r²SCAN+rVV10": -0.17, "optB88-vdW": -0.5, "RPBE": -0.76}], "agreement": {"margin": 0.05, "all methods but RPBE": {"on_each_member's_sign": {"agree": 4, "disagree": 0}, "on_each_pair's_order": {"agree": 4, "disagree": 2}}, "all methods": {"on_each_member's_sign": {"agree": 3, "disagree": 1}, "on_each_pair's_order": {"agree": 3, "disagree": 3}}, "r²SCAN+rVV10 against rev-vdW-DF2": {"on_each_member's_sign": {"agree": 4, "disagree": 0}, "on_each_pair's_order": {"agree": 4, "disagree": 1, "too_close_to_tell": 1}, "mean_difference": 0.113, "mean_absolute_difference_as_percent_of_the_mean_size": 50.0, "mean_absolute_difference_in_changes_between_members_as_percent_of_their_mean_size": 62.7}, "optB88-vdW against rev-vdW-DF2": {"on_each_member's_sign": {"agree": 4, "disagree": 0}, "on_each_pair's_order": {"agree": 5, "disagree": 0, "too_close_to_tell": 1}, "mean_difference": -0.025, "mean_absolute_difference_as_percent_of_the_mean_size": 7.8, "mean_absolute_difference_in_changes_between_members_as_percent_of_their_mean_size": 12.3}, "RPBE against rev-vdW-DF2": {"on_each_member's_sign": {"agree": 3, "disagree": 1}, "on_each_pair's_order": {"agree": 4, "disagree": 1, "too_close_to_tell": 1}, "mean_difference": -0.177, "mean_absolute_difference_as_percent_of_the_mean_size": 46.1, "mean_absolute_difference_in_changes_between_members_as_percent_of_their_mean_size": 46.7}}}, {"quantity": "the barrier, as the rise from the reactants to the highest of them, the top and the products, in eV", "methods_and_checks": ["Plane-wave PAW DFT. rev-vdW-DF2 made the structures and vibrations, from starts that learned potentials proposed, and r²SCAN+rVV10, optB88-vdW and RPBE are single points on those structures. optB88-vdW is close kin to rev-vdW-DF2, so their agreement shows little, and RPBE has no dispersion, so it binds large fragments too weakly. A star marks what is adsorbed. Each fragment is alone in its cell on a clean face, where a film that grows is crowded and rough. Energies are electronic, with no zero-point energy unless they say so. Against 15 barriers of small molecules on Ru, Rh, Ir and NiAl, derived from measurements (three are those of functionals that match molecular beams, one of them RPBE), the mean absolute error was 0.41 eV (46% of the mean size) in rev-vdW-DF2, 0.50 (55%) in r²SCAN+rVV10, 0.35 (39%) in optB88-vdW and 0.16 (18%) in RPBE. On average rev-vdW-DF2 put the 7 from the gas 0.56 eV (77%) too low, the 5 splittings on the surface 0.29 eV (31%) too low and the 3 recombinations 0.28 eV (22%) too high. In rev-vdW-DF2, 29 differences between them of over 0.2 eV (0.87 on average) were 58% off, and 86% had the right sign. So rev-vdW-DF2 missed our pass mark (0.2 eV and 25%, with differences under 50% off and 85% right in sign). RPBE met it. Trends between faces are barely tested. No measured case had a halogen, a precursor or a large ligand, or was on Mo or a silicide. In all 26 whole reactions that were checked against tabulated enthalpies (of metal halides, carbonyls and RuO₄), all four methods put the way from the gaseous precursor to the film too far uphill, by a mean 1.6 to 1.9 eV a molecule (47% to 57% of the mean size). Their spread doesn't show this error, and how it's shared among the steps is unknown."], "members": [{"member": "Cu(111)", "rev-vdW-DF2": 0.69, "r²SCAN+rVV10": 0.74, "optB88-vdW": 0.72, "RPBE": 0.73}, {"member": "η₂-CuAl(001)", "note": "The minimum just before the top, with the reactants side by side, lies 0.21 eV below them apart, so the barrier from there is that much higher.", "rev-vdW-DF2": 1.06, "r²SCAN+rVV10": 1.06, "optB88-vdW": 1.16, "RPBE": 0.95}, {"member": "θ-CuAl₂(001)", "note": "Cu* moves distant atoms of the slab by up to 0.63 Å, so its energy may include a change of the face itself. The minimum just before the top, with the reactants side by side, lies 0.24 eV below them apart, so the barrier from there is that much higher.", "rev-vdW-DF2": 0.64, "r²SCAN+rVV10": 0.53, "optB88-vdW": 0.75, "RPBE": 0.7}, {"member": "θ-CuAl₂(101)", "rev-vdW-DF2": 1.04, "r²SCAN+rVV10": 1.27, "optB88-vdW": 1.09, "RPBE": 1.0}], "agreement": {"margin": 0.05, "all methods but RPBE": {"on_each_member's_sign": {"agree": 4, "disagree": 0}, "on_each_pair's_order": {"agree": 4, "disagree": 1, "too_close_to_tell": 1}}, "all methods": {"on_each_member's_sign": {"agree": 4, "disagree": 0}, "on_each_pair's_order": {"agree": 4, "disagree": 1, "too_close_to_tell": 1}}, "r²SCAN+rVV10 against rev-vdW-DF2": {"on_each_member's_sign": {"agree": 4, "disagree": 0}, "on_each_pair's_order": {"agree": 4, "disagree": 0, "too_close_to_tell": 2}, "mean_difference": 0.0425, "mean_absolute_difference_as_percent_of_the_mean_size": 11.4, "mean_absolute_difference_in_changes_between_members_as_percent_of_their_mean_size": 66.5}, "optB88-vdW against rev-vdW-DF2": {"on_each_member's_sign": {"agree": 4, "disagree": 0}, "on_each_pair's_order": {"agree": 4, "disagree": 0, "too_close_to_tell": 2}, "mean_difference": 0.0725, "mean_absolute_difference_as_percent_of_the_mean_size": 8.5, "mean_absolute_difference_in_changes_between_members_as_percent_of_their_mean_size": 18.0}, "RPBE against rev-vdW-DF2": {"on_each_member's_sign": {"agree": 4, "disagree": 0}, "on_each_pair's_order": {"agree": 4, "disagree": 0, "too_close_to_tell": 2}, "mean_difference": -0.0125, "mean_absolute_difference_as_percent_of_the_mean_size": 7.3, "mean_absolute_difference_in_changes_between_members_as_percent_of_their_mean_size": 36.6}}}]}